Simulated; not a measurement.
{"formula": "Co4IrS8", "space_group": "C2/m", "property": "magnetic moments under pressure", "method": {"name": "r²SCAN, from cells of slightly less and more volume with the shape and atoms relaxed, at 0 K", "program": "dft", "known_error": "In our tests of r²SCAN on three strongly magnetic metals, the net moment's fall with pressure was within 12% of the measured one in two of them, but three times too small in YFe₂, and in 29 crystals whose d ln m/d ln V was 1 or more, another meta-GGA found no magnetic order in half, and typically differed by a factor of two in the rest."}, "notes": ["The values leave out spin–orbit coupling.", "The remaining notes are on the crystal's structure and ground state.", "The magnetic orders were compared without spin–orbit coupling, which is strong on Ir, and can change which is lowest.", "r²SCAN can give a metal moments that are too large, or that the real one lacks, and can choose the wrong order."], "caution": "The crystal's structure or ground state is in some doubt; see the notes after the results.", "structure": {"cell": {"a": 10.315, "b": 6.726, "c": 7.707, "beta": 131.34}, "sites": [["Co", "4g", 0, 0.2654, 0], ["Co", "4i", 0.2692, 0, 0.5098], ["Ir", "2c", 0, 0, 0.5], ["S", "4i", 0.0191, 0, 0.8263], ["S", "4i", 0.4625, 0, 0.1616], ["S", "8j", 0.2215, 0.2423, 0.6677]], "relaxed_in": "r²SCAN", "starting_structure": "a calculated one from the Alexandria database"}, "values": {"log_moment_slope_with_log_volume": null, "hydrostatic_bulk_modulus_GPa": 96.5}, "ground_state": {"method": "r²SCAN", "program": "dft", "energy_above_hull_meV_per_atom": 81, "magnetic_order": "antiferromagnetic", "kind_of_order_is_decided_in_this_method": false}, "notes_on_the_results": {"notes": ["With 2% less and more volume (steps of 0.02 in ln V), and the shape and atoms relaxed, in the same magnetic order, the pressure changes by +2.02 and −1.84 GPa, which is a bulk modulus of 96.5 GPa. Each 1% of volume changes a by 0.54%, b by 0.23% and c by 0.38%, and the angles too.", "The remaining notes are on the crystal's structure and ground state.", "The magnetic order is undecided, since the lowest states are too close to rank with confidence.", "The ground state's bands, in r²SCAN, touch or overlap only slightly, and that functional can close a real gap."]}, "run_times": {"this_property": ["r²SCAN relaxation in a fixed cell, 7 runs (26 atoms, 256 k-points, spin-polarised): from 89 s (3 steps) to 6.7 min (5 steps) on 16 vCPUs, summing to 32 min."]}}